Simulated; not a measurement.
{"formula": "C14H14N4O6", "space_group": "P-1", "property": "electric field gradients and quadrupole couplings", "method": {"name": "r²SCAN+rVV10", "program": "dft", "known_error": "In our tests on 74 crystals, 83 quadrupole couplings of various elements lay typically 10% from the measured ones, and within 25% four times in five, though small ones can be far off."}, "notes": ["The gradients are for atoms at rest. Vzz is the tensor's principal value of largest size. A coupling is the size of eQVzz/h, for the isotope's tabulated quadrupole moment Q (Stone, IAEA, INDC(NDS)-0833, 2021). A site's number counts its element's sites in the structure's order.", "Our tests had no ²H, and no ¹⁴N in a molecule. Where water or a CH₃, NH₃ or NH₄ group turns, a measured coupling is an average, and can be far smaller.", "The remaining notes are on the crystal's structure and ground state.", "In a crystal of molecules, the gap in r²SCAN+rVV10 was typically 35 to 45% narrower than by G₀W₀ in our tests."], "caution": "Some of these results are doubtful; see the notes after them.", "structure": {"cell": {"a": 3.599, "b": 7.382, "c": 12.347, "alpha": 97.88, "beta": 88.76, "gamma": 93.96}, "sites": [["C", "2i", 0.0182, 0.3283, 0.2745], ["C", "2i", 0.0136, 0.3281, 0.7858], ["C", "2i", 0.1232, 0.5296, 0.1441], ["C", "2i", 0.1221, 0.5346, 0.6518], ["C", "2i", 0.1405, 0.3603, 0.6824], ["C", "2i", 0.2852, 0.2094, 0.6019], ["C", "2i", 0.4587, 0.0576, 0.9536], ["H", "2i", 0.0428, 0.1901, 0.2917], ["H", "2i", 0.0137, 0.1956, 0.8134], ["H", "2i", 0.2388, 0.2619, 0.1154], ["H", "2i", 0.2324, 0.5459, 0.0637], ["H", "2i", 0.2175, 0.5638, 0.5719], ["H", "2i", 0.4154, 0.0583, 0.7249], ["H", "2i", 0.5011, 0.0402, 0.4108], ["O", "2i", 0.2955, 0.2259, 0.5032], ["O", "2i", 0.3459, 0.2141, 0.9834], ["O", "2i", 0.4892, 0.0151, 0.1431], ["N", "2i", 0.1337, 0.3636, 0.1753], ["N", "2i", 0.3935, 0.0636, 0.6425]], "relaxed_in": "r²SCAN+rVV10", "starting_structure": "a measured one, of the deuterated compound, from the Crystallography Open Database"}, "values": {"sites": {"C1": {"Vzz_1e21_V_per_m2": -3.31, "asymmetry": 0.83}, "C2": {"Vzz_1e21_V_per_m2": 3.57, "asymmetry": 0.28}, "C3": {"Vzz_1e21_V_per_m2": -3.41, "asymmetry": 0.91}, "C4": {"Vzz_1e21_V_per_m2": 3.39, "asymmetry": 0.25}, "C5": {"Vzz_1e21_V_per_m2": 3.5, "asymmetry": 0.28}, "C6": {"Vzz_1e21_V_per_m2": 3.44, "asymmetry": 0.2}, "C7": {"Vzz_1e21_V_per_m2": 3.81, "asymmetry": 0.25}, "H1": {"Vzz_1e21_V_per_m2": 2.83, "asymmetry": 0.05, "isotope": "2H", "quadrupole_coupling_size_MHz": 0.196, "highest_NQR_line_MHz": 0.149}, "H2": {"Vzz_1e21_V_per_m2": 2.78, "asymmetry": 0.08, "isotope": "2H", "quadrupole_coupling_size_MHz": 0.192, "highest_NQR_line_MHz": 0.148}, "H3": {"Vzz_1e21_V_per_m2": 1.95, "asymmetry": 0.1, "isotope": "2H", "quadrupole_coupling_size_MHz": 0.135, "highest_NQR_line_MHz": 0.104}, "H4": {"Vzz_1e21_V_per_m2": 2.81, "asymmetry": 0.06, "isotope": "2H", "quadrupole_coupling_size_MHz": 0.194, "highest_NQR_line_MHz": 0.148}, "H5": {"Vzz_1e21_V_per_m2": 2.81, "asymmetry": 0.04, "isotope": "2H", "quadrupole_coupling_size_MHz": 0.194, "highest_NQR_line_MHz": 0.148}, "H6": {"Vzz_1e21_V_per_m2": 2.78, "asymmetry": 0.18, "isotope": "2H", "quadrupole_coupling_size_MHz": 0.192, "highest_NQR_line_MHz": 0.153}, "H7": {"Vzz_1e21_V_per_m2": 2.85, "asymmetry": 0.19, "isotope": "2H", "quadrupole_coupling_size_MHz": 0.197, "highest_NQR_line_MHz": 0.157}, "O1": {"Vzz_1e21_V_per_m2": -14.0, "asymmetry": 0.39, "isotope": "17O", "quadrupole_coupling_size_MHz": 8.65, "highest_NQR_line_MHz": 2.52}, "O2": {"Vzz_1e21_V_per_m2": -12.6, "asymmetry": 0.44, "isotope": "17O", "quadrupole_coupling_size_MHz": 7.78, "highest_NQR_line_MHz": 2.25}, "O3": {"Vzz_1e21_V_per_m2": -12.9, "asymmetry": 0.45, "isotope": "17O", "quadrupole_coupling_size_MHz": 7.97, "highest_NQR_line_MHz": 2.31}, "N1": {"Vzz_1e21_V_per_m2": -2.73, "asymmetry": 0.42, "Vzz_axis": "towards a neighbouring H", "isotope": "14N", "quadrupole_coupling_size_MHz": 1.35, "highest_NQR_line_MHz": 1.15}, "N2": {"Vzz_1e21_V_per_m2": -5.34, "asymmetry": 0.47, "Vzz_axis": "at 86° to the line to its nearest atom, an H", "isotope": "14N", "quadrupole_coupling_size_MHz": 2.64, "highest_NQR_line_MHz": 2.29}}}, "ground_state": {"method": "r²SCAN+rVV10", "program": "dft", "energy_above_hull_meV_per_atom": 181, "magnetic_order": "none"}, "notes_on_the_results": {"notes": ["By Löwdin's projections, N1's p orbital along the axis of Vzz holds 1.37 electrons, and the two across it 1.26 each on average; N2's p orbital along the axis of Vzz holds 1.60 electrons, and the two across it 1.31 each on average. These counts move charge from anions to cations, so they compare only between sites with like neighbours, and to about 0.03 electron. In our tests such counts followed large changes of a gradient, but not always those of about 10%.", "Where the asymmetry is near 1, Vzz's sign and axis say little."]}, "run_times": {"this_property": ["r²SCAN+rVV10 single point with electric field gradients (38 atoms, 140 k-points): 17 s on 16 vCPUs (Intel Xeon).", "r²SCAN+rVV10 single point (38 atoms, 140 k-points): 14 s on 16 vCPUs (AMD EPYC).", "Together these used 8.3 vCPU-minutes."]}}